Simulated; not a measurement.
{"reaction": "InMe2(CF3) → InMe(CF3) + Me", "what": "Loss of Me from dimethyl(trifluoromethyl)indium as a radical, in the gas", "ligands": {"Me": "methyl", "CF3": "trifluoromethyl"}, "about": "Each species is calculated as one uncharged molecule in vacuum, in its lowest form found, whatever its form in a real solid, liquid or vapour. Molecules are chosen to fill series, and some have never been made.", "series": ["Loss of Me from MMe2(CF3) as a radical, in the gas", "Loss of X from In(CF3)X2 as a radical, in the gas", "Loss of Me from InMe2Z as a radical, in the gas"], "method": {"program": "The DFT code, in Gaussian basis sets, with all electrons and scalar relativity (X2C).", "structures": "Shapes, conformers and spins were searched with the learned potential OrbMol-v2. The lowest few of each spin were then relaxed in PBE0-D3(BJ), which also gave the harmonic vibrations. That used x2c-TZVPPall on C and H, and the energies' basis on other atoms.", "energies": "Single points on those structures, each with a search for lower electronic states, in x2c-TZVPPall (quadruple zeta from K on) with added diffuse functions, and with no counterpoise correction. Open shells are unrestricted, and so is a singlet where that lowers it. Each species has the spin that is lowest in ωB97M-V, which is the main method. ωB97M(2) is a double hybrid.", "CCSD(T)": "On restricted Hartree–Fock orbitals, in x2c-TZVPPall, plus MP2's change on going to x2c-QZVPPall with added diffuse functions. Hf to Hg instead have cc-pwCVTZ-PP and cc-pwCVQZ-PP, with core potentials. The valence is correlated, with any shells just under it, and the rest is frozen. It isn't extrapolated to a complete basis.", "thermal_terms": "An ideal gas at 1 bar, of rigid rotors with PBE0-D3(BJ)'s unscaled harmonic vibrations. The entropy of modes under about 100 cm⁻¹ is damped by Grimme's formula. Only one conformer counts, so entropies and free energies of floppy molecules are rough. All the methods share these terms, and the spin–orbit shift.", "charges_and_bond_orders": "Intrinsic charges and spin populations come from the DFT code's own form of intrinsic atomic orbitals, and bond orders are Wiberg–Mayer indices in similar orbitals.", "spin_orbit_coupling": "Its shift is that of self-consistent two-component PBE0, in a triple-zeta basis with spin–orbit core potentials on heavy atoms. A light degenerate radical has its first-order lowering instead, and a free F, Cl or Br atom has its hydride's shift plus that lowering (an atom's from the DFT code's built-in PBE atom)."}, "check_against_measurements": "This reaction counts as unchecked, as the check had too few cases like it. On 36 measured main-group bond enthalpies (nearly all to H, halogens or alkyls, and none of them to Ga or In), ωB97M-V is off by a mean of 10 kJ/mol (3.1%), and passes the marks that were set beforehand.", "check_of_the_search": "Of 139 random reactions that were searched again, with 2.5 times the effort and other random starts, 0 of 263 species and 2 of 32 saddles came out over 4 kJ/mol lower. The largest fall in a barrier was 41 kJ/mol (13%). The reaction enthalpies moved by a mean of 0.1 kJ/mol (0.04%). That leaves out 1 whose repeat hadn't ended.", "products_less_reactants": {"enthalpy_at_298_K_kJ_per_mol": {"ωB97M-V": 272.0, "PBE0-D3(BJ)": 258.1, "r²SCAN-D4": 239.4, "ωB97M(2)": 273.0, "CCSD(T)": 267.6}, "agreement": "The 5 values agree on its sign. They span 34 kJ/mol, or 12% of ωB97M-V's.", "its_parts_kJ_per_mol": {"ωB97M-V electronic energy": 285.5, "spin–orbit shift": 0.0, "PBE0-D3(BJ) zero-point energy": -16.9, "heating to 298 K": 3.4}, "PBE0-D3(BJ)_entropy_at_298_K_J_per_mol_K": 151, "ωB97M-V_Gibbs_energy_at_1_bar_kJ_per_mol": {"298 K": 227, "500 K": 195, "700 K": 162}, "D3(BJ)_dispersion's_part_of_PBE0's_value_kJ_per_mol": 4.8}, "the_broken_bond_in_PBE0-D3(BJ)": {"ligand": "Me", "distances_Å": {"In–C": 2.145}, "bond_order": 0.87, "relaxed_force_constant_N_per_m": 195, "ligand's_intrinsic_charge_e": -0.29, "ligand's_Bader_charge_e": -0.36, "electronic_energy_to_part_the_unrelaxed_fragments_kJ_per_mol": 305, "their_relaxation_afterwards_kJ_per_mol": {"the rest": -2, "the ligand": -32}}, "ceilings_on_the_rate": {"method": "A rough ceiling, as no path was searched: the equilibrium constant, times the rate at which the two products would rejoin if every collision of hard spheres 5 Å across did so, and at most kT/h. A barrier to rejoining, a change of spin or the need to line up makes the real rate lower, perhaps by powers of ten. It's the forward rate alone, in the high-pressure limit, so a small molecule at a reactor's pressure can be far slower, and a surface far faster. The rates aren't checked against measurements, and an error of 10 kJ/mol changes one 8-fold at 300 °C. The methods share their entropies, whose error can be tenfold too, and isn't in the spread.", "200 °C": {"log10_of_the_rate_per_s": {"ωB97M-V": -12.0, "PBE0-D3(BJ)": -10.4, "r²SCAN-D4": -8.4, "ωB97M(2)": -12.1, "CCSD(T)": -11.5}, "spread_across_methods_in_powers_of_ten": 3.7, "in_ωB97M-V": {"set_by": "the products' parting", "ΔH_kJ_per_mol": 272, "log10_of_the_prefactor_of_exp(−ΔH/RT)_per_s": 18.0}}, "300 °C": {"log10_of_the_rate_per_s": {"ωB97M-V": -6.7, "PBE0-D3(BJ)": -5.4, "r²SCAN-D4": -3.7, "ωB97M(2)": -6.8, "CCSD(T)": -6.3}, "spread_across_methods_in_powers_of_ten": 3.1, "in_ωB97M-V": {"set_by": "the products' parting", "ΔH_kJ_per_mol": 271, "log10_of_the_prefactor_of_exp(−ΔH/RT)_per_s": 18.0}}, "400 °C": {"log10_of_the_rate_per_s": {"ωB97M-V": -3.0, "PBE0-D3(BJ)": -1.9, "r²SCAN-D4": -0.5, "ωB97M(2)": -3.1, "CCSD(T)": -2.7}, "spread_across_methods_in_powers_of_ten": 2.6, "in_ωB97M-V": {"set_by": "the products' parting", "ΔH_kJ_per_mol": 270, "log10_of_the_prefactor_of_exp(−ΔH/RT)_per_s": 18.0}}}, "species": [{"species": "InMe2(CF3)", "name": "dimethyl(trifluoromethyl)indium", "formula": "C3H6F3In", "spin": "singlet", "starts_relaxed": {"by the learned potential": 16, "by DFT, until clearly higher": 2}, "in_PBE0-D3(BJ)": {"bonds_to_the_centre": [{"ligand": "Me", "count": 2, "distances_Å": {"In–C": 2.145}, "bond_order": 0.87, "relaxed_force_constant_N_per_m": 195, "ligand's_intrinsic_charge_e": -0.29}, {"ligand": "CF3", "count": 1, "distances_Å": {"In–C": 2.245}, "bond_order": 0.72, "relaxed_force_constant_N_per_m": 155, "ligand's_intrinsic_charge_e": -0.37}], "angles_degrees": {"C–In–C": [113, 115, 132]}, "centre's_charge_e": {"intrinsic": 0.96, "Bader": 1.27}, "dipole_moment_D": 3.6, "highest_filled_level_eV": -7.59, "orbital_gap_eV": 6.03, "zero_point_energy_kJ_per_mol": 219.5, "entropy_at_298_K_J_per_mol_K": 439, "strongest_harmonic_infrared_bands_[cm⁻¹,km/mol]": [[716, 44], [748, 87], [1057, 226], [1076, 198], [1156, 221]], "atoms_Å": "In 0.000 0.000 0.000; C -1.995 -0.762 -0.194; H -2.071 -1.707 0.348; H -2.213 -0.962 -1.244; H -2.732 -0.067 0.204; C 0.793 1.667 1.093; H 0.014 2.212 1.624; H 1.298 2.344 0.402; H 1.533 1.309 1.809; F 1.137 -2.329 -1.634; C 1.558 -1.139 -1.145; F 2.663 -1.416 -0.411; F 1.999 -0.437 -2.222"}}, {"species": "InMe(CF3)", "name": "methyl(trifluoromethyl)indium", "formula": "C2H3F3In", "spin": "doublet", "⟨S²⟩_in_ωB97M-V": 0.755, "starts_relaxed": {"by the learned potential": 16, "by DFT, until clearly higher": 2}, "in_PBE0-D3(BJ)": {"bonds_to_the_centre": [{"ligand": "Me", "count": 1, "distances_Å": {"In–C": 2.189}, "bond_order": 0.89, "relaxed_force_constant_N_per_m": 152, "ligand's_intrinsic_charge_e": -0.27}, {"ligand": "CF3", "count": 1, "distances_Å": {"In–C": 2.284}, "bond_order": 0.73, "relaxed_force_constant_N_per_m": 130, "ligand's_intrinsic_charge_e": -0.34}], "angles_degrees": {"C–In–C": [114]}, "centre's_charge_e": {"intrinsic": 0.6, "Bader": 0.84}, "centre's_intrinsic_spin_population": 0.68, "dipole_moment_D": 3.18, "highest_filled_level_eV": -5.82, "orbital_gap_eV": 2.73, "zero_point_energy_kJ_per_mol": 124.4, "entropy_at_298_K_J_per_mol_K": 395, "strongest_harmonic_infrared_bands_[cm⁻¹,km/mol]": [[690, 26], [1068, 253], [1087, 204], [1109, 332], [1143, 59]], "atoms_Å": "In 0.000 0.000 0.000; C 1.098 1.590 -1.029; H 2.079 1.195 -1.296; H 0.569 1.928 -1.917; H 1.219 2.417 -0.327; F 1.627 -0.080 2.576; C 1.180 -0.996 1.683; F 0.512 -1.921 2.397; F 2.283 -1.617 1.199"}}, {"species": "Me", "name": "methyl radical", "formula": "CH3", "smiles": "[CH3]", "spin": "doublet", "⟨S²⟩_in_ωB97M-V": 0.753}], "run_times": ["search over shapes, conformers and spins, with the learned potential OrbMol-v2, 3 runs (4 to 13 atoms): 14 to 34 s each on 4 vCPUs (AMD EPYC).", "PBE0-D3(BJ) relaxations and vibrations, in the DFT code (13 atoms): 170 s on 8 vCPUs (AMD EPYC).", "single points in four functionals, with PBE0's charges and bond orders, in the DFT code (13 atoms): 84 s on 8 vCPUs (AMD EPYC).", "PBE0-D3(BJ) relaxations and vibrations, in the DFT code, 2 runs (4 to 9 atoms): 14 to 491 s each on 4 vCPUs (AMD EPYC, Intel Xeon).", "single points in four functionals, with PBE0's charges and bond orders, in the DFT code, 2 runs (4 to 9 atoms): 15 to 202 s each on 4 vCPUs (AMD EPYC, Intel Xeon).", "PBE0 single points without and with spin–orbit coupling, in the DFT code, 3 runs (4 to 13 atoms): 3 to 62 s each on 4 vCPUs (AMD EPYC, Intel Xeon).", "CCSD(T) in a triple-zeta basis, and MP2 in a quadruple-zeta one, in the DFT code, 2 runs (9 to 13 atoms): 134 to 274 s each on 16 vCPUs (AMD EPYC, Intel Xeon).", "CCSD(T) in a triple-zeta basis, and MP2 in a quadruple-zeta one, in the DFT code (4 atoms): 4 s on 4 vCPUs (AMD EPYC).", "PBE0-D3(BJ) single points of the two unrelaxed fragments, in the DFT code (9 atoms): 15 s on 4 vCPUs (AMD EPYC)."]}